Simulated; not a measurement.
{"formula": "La2CrO2Se2", "space_group": "P-1", "property": "magnetocrystalline anisotropy and orbital moments", "method": {"name": "r²SCAN with spin–orbit coupling, in the projected form, by second variation", "program": "dft", "known_error": "Our tests hardly cover such a crystal, and so don't give its error. r²SCAN has no unique form for spins that can tilt. On 60 random magnets with small cells, in the DFT code but with older PAW data and coarser k-meshes, the spin–orbit part in its multicollinear form, which we trust less, differed from the projected form's by a median of 21%, and had the other sign for 6. In the projected form, second variation came within 10% of self-consistent runs for 56 of the 58 of those that had both."}, "notes": ["These values belong to the calculated collinear order, which may well not be the real one, and another order would have others.", "An element's sites are numbered as they come in the structure.", "The remaining notes are on the crystal's structure and ground state.", "r²SCAN can choose the wrong magnetic order, or give one to a crystal that really has none.", "r²SCAN puts the magnetic metals Cr, Fe and Co too low in energy beside many of their compounds, so this crystal's energy above the hull may be too high."], "caution": "Some of these results are doubtful; see the notes after them.", "structure": {"cell": {"a": 3.992, "b": 6.1, "c": 6.68, "alpha": 68.43, "beta": 74.63, "gamma": 71.09}, "sites": [["La", "2i", 0.2061, 0.3548, 0.2552], ["Cr", "1a", 0, 0, 0], ["O", "2i", 0.1905, 0.691, 0.9206], ["Se", "2i", 0.4042, 0.7988, 0.3146]], "relaxed_in": "r²SCAN", "starting_structure": "a calculated one from the Open Quantum Materials Database"}, "values": {"anisotropy_constant_MJ_per_m3": 0.2, "anisotropy_energy_meV_per_magnetic_atom": 0.17, "easy_axis": "[1 0.46 −0.59]", "hard_axis": "[−0.84 1 0.27]", "direction_is_clear_of_the_known_error": null, "orbital_moments_μB": {"spins along [1 0.46 −0.59]": {"Cr": -0.021}, "spins along [1 −0.37 0.77]": {"Cr": -0.014}}}, "ground_state": {"method": "r²SCAN", "program": "dft", "energy_above_hull_meV_per_atom": 7, "magnetic_order": "antiferromagnetic"}, "notes_on_the_results": {"notes": ["In the calculated order, spins are opposed in all of the Cr–Cr pairs at 3.99 Å. The real crystal's pattern can be another.", "These values may be far off, even in sign, since it is an insulator whose Cr has 4 of one spin's d orbitals, and none of the other's, over 80% full.", "Spin–orbit coupling is added to the collinear state by second variation. In r²SCAN the spin moments within atomic spheres are Cr ±2.98 μB. Without spin–orbit coupling, and on a rough k-mesh, the gap is about 1.0 eV.", "The easiest direction comes out as [1 0.46 −0.59]. Spins along [1 −0.37 0.77] cost 0.174 meV per magnetic atom more, and along [−0.84 1 0.27], the hardest, 0.237. The barrier between the first two is K = 0.198 MJ/m³. In our tests on insulators semilocal functionals have missed by as much as this K, so which direction is easiest is in some doubt.", "In meV per magnetic atom, the energy along [1 −0.37 0.77] less that along [1 0.46 −0.59] is made of +0.166 from spin–orbit coupling in second variation and +0.008 from the dipolar fields between the atoms (without a sample's shape). Half the change in each element's spin–orbit energy is La +0.023, Cr +0.195, O +0.000, Se −0.051. That splits what two elements cause together equally between them, and would add up to the first part if second order were exact.", "Orbital moments are means over a site's atoms, projected on orthogonalised (Löwdin) atomic orbitals, in second variation, and positive where parallel to the atom's spin.", "The dipolar part is summed over the spin density of the run without spin–orbit coupling. It leaves out each atom's field on itself, taking an atom to be all the points that lie nearest to it. With touching spheres as the atoms, it would be +0.021 meV per magnetic atom, in place of +0.008.", "In its projected form, r²SCAN sees the spin density only along the direction that is being tested, so a tilt of the spins away from that direction has no exchange field.", "The finest k-mesh has 576 points, with a smearing of 0.05 eV. The directions are compared by their free energies at that smearing. The PAW data and the cutoff, of 594 eV, are the defaults of the DFT code.", "The anisotropy is for 0 K, and includes the dipolar energy. We haven't tested the orbital moments against measurements. The anisotropy belongs to the distorted crystal, and can be quite different in space group C2/m, with which the relaxation began.", "The remaining notes are on the crystal's structure and ground state.", "The crystal's relaxation began in space group C2/m with 7 atoms in the primitive cell, and didn't keep that symmetry.", "The pattern of the opposed spins is in doubt, since the order that was lowest in rougher runs seems to lack a change of structure by which the ground state gained.", "Without a U, the gap in r²SCAN of a compound with moments on an open d shell can be several times too narrow."]}, "run_times": {"this_property": ["r²SCAN single point (14 atoms, 72 k-points, spin-polarised): 33 s on 8 vCPUs (Intel Xeon).", "NumPy and SciPy, dipolar sum over the spin density: 7 s on 8 vCPUs (Intel Xeon).", "r²SCAN single point with force-theorem magnetic anisotropy, continued from the converged state (14 atoms, 72 k-points, 576-point k-mesh for the non-self-consistent bands, spin-polarised): 8.4 min on 8 vCPUs (Intel Xeon).", "Together these used 72 vCPU-minutes."]}}